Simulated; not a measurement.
{"formula": "CoSO4", "space_group": "I-4", "property": "relaxed structure and formation energy", "method": {"name": "r²SCAN+U (U = 2.3 eV on Co)", "program": "dft", "known_error": "On oxides and halides with a U in our tests, it missed measured formation enthalpies by 0.03 eV per atom and volumes by 1% on average. Its competing phases and elements may have used any of our builds. Put on one zero, their energies agreed within 0.13 meV per atom in nine of ten, but about one magnetic run in fifty ended in another state."}, "notes": ["The hull is built from a list of measured and predicted phases of these elements, in the same method. Most of those were relaxed by a learned potential and then loosely by DFT, which in a few left the potential's cell as it was.", "The energies of the metals with a U, and of O₂, F₂ and Cl₂, each have a shift that is fitted to measured formation enthalpies.", "The formation energy is relative to Co's fitted energy, orthorhombic S₈ and O₂'s fitted energy.", "Its gap is called direct or indirect in the zone of the magnetic cell, which is twice as large as the crystal's primitive cell and folds its bands.", "In our tests on oxides, the gap in r²SCAN with a U missed measured ones by 0.5 eV on average, and was about as often too wide as too narrow.", "r²SCAN+U can choose the wrong magnetic order, or give one to a crystal that really has none."], "caution": "Some of these results are doubtful; see the notes after them.", "structure": {"cell": {"a": 5.012, "c": 7.322}, "sites": [["Co", "2a", 0, 0, 0], ["S", "2c", 0, 0.5, 0.25], ["O", "8g", 0.1457, 0.3041, 0.1363]], "relaxed_in": "r²SCAN+U (U = 2.3 eV on Co)", "before_relaxation": {"source": "a calculated one from the Alexandria database", "space_group": "I-4", "cell": {"a": 5.455, "c": 6.224}, "sites": [["Co", "2a", 0, 0, 0], ["S", "2c", 0, 0.5, 0.25], ["O", "8g", 0.1266, 0.3119, 0.1164]]}}, "values": {"formation_energy_eV_per_atom": -1.504, "energy_above_hull_meV_per_atom": 49, "band_gap_eV": 4.05, "gap_is_direct": false, "least_direct_gap_eV": 4.12, "density_g_per_cm3": 2.8, "volume_Å3_per_atom": 15.32, "magnetic_order": "antiferromagnetic", "kind_of_order_is_decided_in_this_method": true, "net_moment_μB_per_formula_unit": 0.0, "dimensions_of_bonding": 3, "is_polar": false, "nearest_neighbours_Å": {"S–O": 1.48, "Co–O": 1.96}, "neighbours": {"Co": "4 O at 1.96 Å [CoO₄ tetrahedron, angles 105 to 119°]", "S": "4 O at 1.48 Å", "O": "1 S at 1.48 Å and 1 Co at 1.96 Å (S–O–Co 128°)"}, "lowest_mixture_of_other_formulas": [{"formula": "CoS2O7", "space_group": "P-1", "share_of_atoms": 0.833, "formation_energy_eV_per_atom": -1.473, "structure_is_from": "our own calculations"}, {"formula": "CoO", "space_group": "P6_3mc", "share_of_atoms": 0.167, "formation_energy_eV_per_atom": -1.233, "structure_is_from": "the Materials Project"}], "energy_above_that_mixture_meV_per_atom": -71}, "measured": ["Measured on CoSO4 (phase not stated): density 3.71 g/cm³ (given as specific gravity).", "Measured on CoSO4 (H0_9 type, Pnma): density 3.71 g/cm³.", "Measured on CoSO4 (orthorhombic): formation enthalpy -868.2 kJ/mol (298 K).", "Measured on CoSO4 (orthorhombic): formation enthalpy -868.2 kJ/mol, or -1.5 eV/atom (298 K).", "Measured on CoSO4 (phase not stated): formation enthalpy -205.5 kcal/mol (298 K).", "Measured on CoSO4 (Pnma): volume 11.45 Å³/atom (diffraction)."], "notes_on_the_results": {"notes": ["DFT reaches this structure both by itself and after a learned potential has taken the relaxation's first steps. No distortion of lower symmetry was looked for, except any that an order of spins or orbitals brings, so the crystal may be unstable against one.", "The crystal's relaxation moved far from the starting structure.", "Through its 4 O, Co shares corners with 4 S. Through its 4 O, S shares corners with 4 Co.", "The crystal lies 49 meV per atom above another structure of this formula, one from the Materials Project in space group Cmcm. That structure has a formation energy of −1.553 eV per atom and 11.2 Å³ per atom, and is listed with 12 atoms in its primitive cell. On its own mesh of k-points, that structure's gap is 3.7 eV in r²SCAN+U (a full calculation may find another magnetic order, and a gap that differs by about 1 eV). The Materials Project or the COD lists a sample in that space group.", "The CoO in the mixture lies 4 meV per atom below its usual form, which is in space group Fm-3m (COD 1533087).", "Occupations of the d shells' natural orbitals, out of 1 for each spin, with U = 2.3 eV on Co: Co, majority 1.00 × 2, 0.99 × 3 and minority 1.00, 0.99, 0.09, 0.08 × 2.", "The electrons with a U may settle in several states, and this is the lowest that a search found in this cell."]}, "run_times": {"relaxation_and_ground_state": ["The learned potential PET-OMat, first guess at the structure, which DFT may not use (6 atoms): 7 s on 4 vCPUs (AMD EPYC).", "r²SCAN+U single point, 19 runs (spin-polarised): from 6 s (6 atoms, 4×4×4 k-mesh, light settings) to 29 s (12 atoms, 96 k-points, light settings) on 4 vCPUs, summing to 4.4 min.", "r²SCAN+U single point (12 atoms, 108 k-points, spin-polarised, light settings): 11 s on 16 vCPUs (AMD EPYC).", "r²SCAN+U search for the lowest filling of the orbitals, 3 runs (spin-polarised, light settings): from 8 s (12 atoms, 18 k-points) to 13 s (6 atoms, 3×3×3 k-mesh) on 4 vCPUs (AMD EPYC), summing to 34 s.", "r²SCAN+U relaxation, 3 runs (6 atoms, spin-polarised): from 10 s (4×4×4 k-mesh, 2 steps) to 24 s (5×5×5 k-mesh, 8 steps) on 4 vCPUs (AMD EPYC), summing to 51 s.", "r²SCAN+U relaxation, 2 runs (12 atoms, spin-polarised): 10 s (64 k-points, 2 steps) and 14 s (54 k-points, 9 steps) on 16 vCPUs (AMD EPYC).", "r²SCAN+U single point (6 atoms, 4×4×4 k-mesh, light settings): 5 s on 4 vCPUs (AMD EPYC).", "r²SCAN+U single point with band energies, 2 runs (12 atoms, 216 k-points, spin-polarised): 12 s (bands at 8 k-points) and 15 s (bands at 47 k-points) on 16 vCPUs (AMD EPYC).", "Together these used 41 vCPU-minutes."]}}